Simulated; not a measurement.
{"formula": "Mn6O7F5", "space_group": "Cm", "property": "effective masses", "method": {"name": "r²SCAN+U without spin–orbit coupling or phonons, as the bare bands' conductivity masses, averaged over each edge's carriers at 300 K", "program": "The DFT code and BoltzTraP2 26.3.1"}, "notes": ["A carrier's mass is the harmonic mean over directions.", "The distance to the next band is the least at one k-point, among the states within 0.1 eV of the edge.", "The masses are averaged over magnetic domains.", "The moments are held in their order, which a real crystal may have lost at 300 K. Another order, even of nearly the same energy, can halve or double a heavy mass.", "These masses can depend strongly on the U, and with the same U two codes differed by a quarter in one of our tests. Real carriers in such a crystal may hop as small polarons, which are left out.", "The remaining notes are on the crystal's structure and ground state.", "In our tests on oxides, the gap in r²SCAN with a U missed measured ones by 0.5 eV on average, and was about as often too wide as too narrow.", "r²SCAN+U can choose the wrong magnetic order, or give one to a crystal that really has none."], "caution": "Some of these results are doubtful; see the notes after them.", "values": {"electron_mass_mₑ": 7.5, "electron_masses_by_direction_mₑ": {"along b": 5.2, "at 17° from [101]": 6.7, "at 8° from [10−1]": 17}, "electron_density_of_states_mass_mₑ": 8.5, "effective_density_of_conduction_states_at_300_K_per_cm3": 6.2e+20, "distance_to_the_next_conduction_band_of_its_spin_eV": 0.05, "hole_mass_mₑ": 12, "hole_masses_by_direction_mₑ": {"at 3° from c": 6.4, "along b": 20, "at 3° from the normal to the bc plane": 28}, "hole_density_of_states_mass_mₑ": 11, "effective_density_of_valence_states_at_300_K_per_cm3": 8.6e+20, "distance_to_the_next_valence_band_of_its_spin_eV": 0.0}, "structure": {"cell": {"a": 9.178, "b": 6.163, "c": 7.886, "beta": 117.65}, "sites": [["Mn", "2a", 0, 0, 0], ["Mn", "2a", 0.0094, 0, 0.4871], ["Mn", "2a", 0.3375, 0, 0.8335], ["Mn", "2a", 0.3496, 0, 0.3227], ["Mn", "2a", 0.666, 0, 0.1793], ["Mn", "2a", 0.6683, 0, 0.6482], ["O", "2a", 0.575, 0, 0.3909], ["O", "4b", 0.0007, 0.3025, 0.0052], ["O", "4b", 0.1734, 0.1976, 0.6608], ["O", "4b", 0.3427, 0.3048, 0.3227], ["F", "2a", 0.127, 0, 0.2973], ["F", "2a", 0.2174, 0, 0.0184], ["F", "2a", 0.4627, 0, 0.6389], ["F", "2a", 0.7684, 0, 0.9317], ["F", "2a", 0.885, 0, 0.6891]], "relaxed_in": "r²SCAN+U (U = 1.7 eV on Mn)", "starting_structure": "a calculated one from the Materials Project"}, "ground_state": {"method": "r²SCAN+U", "program": "dft", "energy_above_hull_meV_per_atom": 27, "magnetic_order": "antiferromagnetic"}, "notes_on_the_results": {"notes": ["The gap of these bands, 1.62 eV, is well under HSE06's, 2.98, but HSE06 can overstate the gaps of such compounds, so either may be the nearer.", "The magnetic cell is twice as large as the crystal's primitive cell. That folds the bands, so the next band can be the same one, brought from another wavevector."], "on_the_method": {"known_error": "We have no test on magnets or on bands as narrow as its electrons' and holes', whose masses depend strongly on the functional and the U, and whose real carriers often hop as small polarons."}}, "run_times": {"this_property": ["r²SCAN+U single point with band energies, 5 runs (36 atoms, 128 k-points, spin-polarised): from 96 s (bands at 1 k-point) to 7.2 min (bands at 320 k-points) on 16 vCPUs (AMD EPYC), summing to 23 min.", "BoltzTraP2, band interpolation and Boltzmann transport (36 atoms, 20 bands, 319 irreducible k-points): 6 s on 4 vCPUs (AMD EPYC).", "Together these used 6.1 vCPU-hours."]}}